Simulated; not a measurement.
{"material": "amorphous Al₀.₈Sc₀.₂O₁.₀₉N₀.₂₇ on GaN", "family": "amorphous insulators on GaN and silicon carbide", "design": {"channel": "GaN", "host": "Al", "guest": "Sc", "share": 0.2, "nitrogen": 0.2}, "what": "one periodic stack of amorphous Al₀.₈Sc₀.₂O₁.₀₉N₀.₂₇ and GaN(0001), with two interfaces", "formula": "Al44Ga120Sc11H18N137O66", "method": "Quenched from the melt with the learned potential PET-MAD, and partly relaxed in r²SCAN with the channel's inner planes held. The barriers use this stack's line-up, HSE06 edges for the channel, and dielectric-dependent PBE0 edges for the vibrating glass. The channel is two mirrored halves, whose backs are capped with hydrogen and face each other across a gap.", "check_against_measurements": {"summary": "Barriers for holes were compared with 18 photoemission values from three groups, mostly of simple oxides on GaN. A change of insulator within one group's values was 0.63 eV off, against 1.03 eV for predicting no change, but among the metal oxides alone it was hardly better than predicting no change. Barriers for electrons failed the same check (1.6 eV off, no better than no change), and oxynitrides, the interface's own dipole and the other properties are unchecked.", "properties": {"barrier for holes": {"bar": "missed, with an error in a change of 0.63 eV, where 0.5 was allowed and predicting no change gives 1.03", "least_change_taken_as_resolved": "0.65 eV"}}, "failed": {"barrier for electrons": "an error in a change of 1.63 eV, against a bar of 0.50 and 1.60 for predicting no change"}}, "known_limit": "Against 12 measured cases on GaN and SiC, ten of this method's conduction edges were within about 0.8 eV, as often high as low. MgO's was about 3 eV too low, and that of an oxide of Al and Ti 1.5 eV too high. So a change in the barrier for electrons between insulators was no better than predicting none.", "caveats": ["By our own rule, a cell is partly crystallised if its cations' strongest Bragg peak is over half a perfect crystal's. Glassy ones have 0.15 to 0.4 of it, and some lie between.", "The hybrid's gaps of these glasses can miss those of real films by about 2 eV either way. Silica's is 9.9 eV against a measured 8.9 (Afanas'ev and Stesmans, 2000), and MgO's barriers on GaN are 2.3 eV for holes and 0.1 for electrons, against a measured 1.2 and 2.8 (Supardan and colleagues, 2019)."], "against_photoemission": "This very pair wasn't compared. In the check's Al₂O₃ on GaN, the insulator's conduction edge over the channel's valence edge is 0.13 eV above the median of 3 series of measurements (whose values span 0.8 eV), and the barrier for holes is within 0.1 eV of the median of 2 series of measurements (whose values span 0.8 eV). Nitrogen moves the valence edge, and this design may miss by another amount.", "quench_ps": 13.8, "partly_crystallised": false, "strongest_bragg_peak_of_the_cations": 0.189, "barriers_ev": {"electrons": 1.512, "holes": 0.998}, "r2scan_gap_at_one_k_point_ev": 1.598, "largest_force_left_ev_angstrom": 0.098, "structure_from_learned_potential": {"lattice_angstrom": [[9.567, 5.524, 0.0], [-9.567, 5.524, 0.0], [0.0, 0.0, 45.907]], "sites_fractional": [["Ga", 0.0011, 0.5024, 0.61], ["Ga", 0.1672, 0.8345, 0.6128], ["Ga", 0.9994, 0.0042, 0.6092], ["Ga", 0.1713, 0.3384, 0.6093], ["Ga", 0.3351, 0.6694, 0.6132], ["Ga", 0.327, 0.1652, 0.6107], ["Ga", 0.4973, 0.5043, 0.6105], ["Ga", 0.6689, 0.8387, 0.6122], ["Ga", 0.5028, 0.0032, 0.611], ["Ga", 0.6611, 0.3347, 0.6114], ["Ga", 0.8325, 0.6687, 0.6128], ["Ga", 0.8333, 0.1713, 0.6121], ["N", 0.1688, 0.671, 0.5977], ["N", 0.3331, 0.9998, 0.5981], ["N", 0.1658, 0.1697, 0.5955], ["N", 0.3341, 0.5047, 0.5961], ["N", 0.5026, 0.837, 0.5974], ["N", 0.4965, 0.335, 0.5973], ["N", 0.6678, 0.6706, 0.5985], ["N", 0.8316, 0.0034, 0.5968], ["N", 0.6664, 0.1719, 0.5972], ["N", 0.8298, 0.5009, 0.5982], ["N", 0.9999, 0.8343, 0.5982], ["N", 0.0015, 0.3356, 0.597], ["Ga", 0.1679, 0.6678, 0.5551], ["Ga", 0.3333, 0.9995, 0.555], ["Ga", 0.1669, 0.1673, 0.5538], ["Ga", 0.3335, 0.501, 0.5542], ["Ga", 0.5004, 0.8335, 0.5551], ["Ga", 0.4995, 0.3334, 0.5547], ["Ga", 0.6671, 0.6677, 0.5552], ["Ga", 0.8324, 0.0003, 0.5546], ["Ga", 0.6668, 0.1673, 0.5547], ["Ga", 0.8326, 0.5, 0.555], ["Ga", 0.0003, 0.833, 0.5551], ["Ga", 0.9999, 0.3331, 0.5546], ["N", 0.0, 0.5, 0.5407], ["N", 0.1667, 0.8333, 0.5407], ["N", 0.0, 0.0, 0.5407], ["N", 0.1667, 0.3333, 0.5407], ["N", 0.3333, 0.6667, 0.5407], ["N", 0.3333, 0.1667, 0.5407], ["N", 0.5, 0.5, 0.5407], ["N", 0.6667, 0.8333, 0.5407], ["N", 0.5, 0.0, 0.5407], ["N", 0.6667, 0.3333, 0.5407], ["N", 0.8333, 0.6667, 0.5407], ["N", 0.8333, 0.1667, 0.5407], ["Ga", 0.0, 0.5, 0.498], ["Ga", 0.1667, 0.8333, 0.498], ["Ga", 0.0, 0.0, 0.498], ["Ga", 0.1667, 0.3333, 0.498], ["Ga", 0.3333, 0.6667, 0.498], ["Ga", 0.3333, 0.1667, 0.498], ["Ga", 0.5, 0.5, 0.498], ["Ga", 0.6667, 0.8333, 0.498], ["Ga", 0.5, 0.0, 0.498], ["Ga", 0.6667, 0.3333, 0.498], ["Ga", 0.8333, 0.6667, 0.498], ["Ga", 0.8333, 0.1667, 0.498], ["N", 0.1667, 0.6667, 0.4841], ["N", 0.3333, 1.0, 0.4841], ["N", 0.1667, 0.1667, 0.4841], ["N", 0.3333, 0.5, 0.4841], ["N", 0.5, 0.8333, 0.4841], ["N", 0.5, 0.3333, 0.4841], ["N", 0.6667, 0.6667, 0.4841], ["N", 0.8333, 1.0, 0.4841], ["N", 0.6667, 0.1667, 0.4841], ["N", 0.8333, 0.5, 0.4841], ["N", 0.0, 0.8333, 0.4841], ["N", 1.0, 0.3333, 0.4841], ["Ga", 0.1667, 0.6667, 0.4415], ["Ga", 0.3333, 1.0, 0.4415], ["Ga", 0.1667, 0.1667, 0.4415], ["Ga", 0.3333, 0.5, 0.4415], ["Ga", 0.5, 0.8333, 0.4415], ["Ga", 0.5, 0.3333, 0.4415], ["Ga", 0.6667, 0.6667, 0.4415], ["Ga", 0.8333, 1.0, 0.4415], ["Ga", 0.6667, 0.1667, 0.4415], ["Ga", 0.8333, 0.5, 0.4415], ["Ga", 0.0, 0.8333, 0.4415], ["Ga", 1.0, 0.3333, 0.4415], ["N", 0.0, 0.5, 0.4275], ["N", 0.1667, 0.8333, 0.4275], ["N", 0.0, 0.0, 0.4275], ["N", 0.1667, 0.3333, 0.4275], ["N", 0.3333, 0.6667, 0.4275], ["N", 0.3333, 0.1667, 0.4275], ["N", 0.5, 0.5, 0.4275], ["N", 0.6667, 0.8333, 0.4275], ["N", 0.5, 0.0, 0.4275], ["N", 0.6667, 0.3333, 0.4275], ["N", 0.8333, 0.6667, 0.4275], ["N", 0.8333, 0.1667, 0.4275], ["Ga", 0.0, 0.5, 0.3849], ["Ga", 0.1667, 0.8333, 0.3849], ["Ga", 0.0, 0.0, 0.3849], ["Ga", 0.1667, 0.3333, 0.3849], ["Ga", 0.3333, 0.6667, 0.3849], ["Ga", 0.3333, 0.1667, 0.3849], ["Ga", 0.5, 0.5, 0.3849], ["Ga", 0.6667, 0.8333, 0.3849], ["Ga", 0.5, 0.0, 0.3849], ["Ga", 0.6667, 0.3333, 0.3849], ["Ga", 0.8333, 0.6667, 0.3849], ["Ga", 0.8333, 0.1667, 0.3849], ["N", 0.1667, 0.6667, 0.3709], ["N", 0.3333, 1.0, 0.3709], ["N", 0.1667, 0.1667, 0.3709], ["N", 0.3333, 0.5, 0.3709], ["N", 0.5, 0.8333, 0.3709], ["N", 0.5, 0.3333, 0.3709], ["N", 0.6667, 0.6667, 0.3709], ["N", 0.8333, 1.0, 0.3709], ["N", 0.6667, 0.1667, 0.3709], ["N", 0.8333, 0.5, 0.3709], ["N", 0.0, 0.8333, 0.3709], ["N", 1.0, 0.3333, 0.3709], ["H", 0.3333, 1.0, 0.3487], ["H", 0.1667, 0.1667, 0.3487], ["H", 0.3333, 0.5, 0.3487], ["H", 0.5, 0.8333, 0.3487], ["H", 0.6667, 0.6667, 0.3487], ["H", 0.6667, 0.1667, 0.3487], ["H", 0.8333, 0.5, 0.3487], ["H", 0.0, 0.8333, 0.3487], ["H", 1.0, 0.3333, 0.3487], ["Ga", 0.0051, 0.5034, 0.998], ["Ga", 0.1682, 0.8297, 0.0019], ["Ga", 0.9995, 0.0031, 0.0028], ["Ga", 0.1696, 0.3351, 0.0004], ["Ga", 0.3413, 0.6624, 0.9967], ["Ga", 0.3307, 0.1669, 0.0009], ["Ga", 0.5081, 0.5003, 0.0014], ["Ga", 0.6675, 0.8407, 0.0029], ["Ga", 0.5035, 0.0042, 0.0007], ["Ga", 0.6707, 0.3377, 0.0006], ["Ga", 0.8407, 0.6733, 0.9961], ["Ga", 0.8395, 0.1777, 0.9985], ["N", 0.1757, 0.6663, 0.0135], ["N", 0.3339, 0.0011, 0.0139], ["N", 0.1679, 0.1687, 0.0152], ["N", 0.3394, 0.4998, 0.0141], ["N", 0.4954, 0.8336, 0.0139], ["N", 0.5003, 0.3295, 0.0144], ["N", 0.6736, 0.6723, 0.0128], ["N", 0.8357, 0.0085, 0.0153], ["N", 0.6706, 0.1702, 0.0137], ["N", 0.8374, 0.5062, 0.0133], ["N", 0.0022, 0.8354, 0.0136], ["N", 0.0043, 0.3376, 0.0141], ["Ga", 0.1682, 0.6655, 0.0559], ["Ga", 0.3333, 0.0001, 0.0567], ["Ga", 0.1672, 0.1675, 0.0572], ["Ga", 0.3338, 0.5005, 0.0564], ["Ga", 0.4977, 0.8324, 0.0565], ["Ga", 0.5, 0.3324, 0.0569], ["Ga", 0.6686, 0.6673, 0.0562], ["Ga", 0.8338, 0.0021, 0.0572], ["Ga", 0.6679, 0.1672, 0.0564], ["Ga", 0.8348, 0.5016, 0.0558], ["Ga", 0.9995, 0.8326, 0.0565], ["Ga", 0.0002, 0.334, 0.0563], ["N", 0.0, 0.5, 0.0705], ["N", 0.1667, 0.8333, 0.0705], ["N", 0.0, 0.0, 0.0705], ["N", 0.1667, 0.3333, 0.0705], ["N", 0.3333, 0.6667, 0.0705], ["N", 0.3333, 0.1667, 0.0705], ["N", 0.5, 0.5, 0.0705], ["N", 0.6667, 0.8333, 0.0705], ["N", 0.5, 0.0, 0.0705], ["N", 0.6667, 0.3333, 0.0705], ["N", 0.8333, 0.6667, 0.0705], ["N", 0.8333, 0.1667, 0.0705], ["Ga", 0.0, 0.5, 0.1131], ["Ga", 0.1667, 0.8333, 0.1131], ["Ga", 0.0, 0.0, 0.1131], ["Ga", 0.1667, 0.3333, 0.1131], ["Ga", 0.3333, 0.6667, 0.1131], ["Ga", 0.3333, 0.1667, 0.1131], ["Ga", 0.5, 0.5, 0.1131], ["Ga", 0.6667, 0.8333, 0.1131], ["Ga", 0.5, 0.0, 0.1131], ["Ga", 0.6667, 0.3333, 0.1131], ["Ga", 0.8333, 0.6667, 0.1131], ["Ga", 0.8333, 0.1667, 0.1131], ["N", 0.1667, 0.6667, 0.1271], ["N", 0.3333, 1.0, 0.1271], ["N", 0.1667, 0.1667, 0.1271], ["N", 0.3333, 0.5, 0.1271], ["N", 0.5, 0.8333, 0.1271], ["N", 0.5, 0.3333, 0.1271], ["N", 0.6667, 0.6667, 0.1271], ["N", 0.8333, 1.0, 0.1271], ["N", 0.6667, 0.1667, 0.1271], ["N", 0.8333, 0.5, 0.1271], ["N", 0.0, 0.8333, 0.1271], ["N", 1.0, 0.3333, 0.1271], ["Ga", 0.1667, 0.6667, 0.1697], ["Ga", 0.3333, 1.0, 0.1697], ["Ga", 0.1667, 0.1667, 0.1697], ["Ga", 0.3333, 0.5, 0.1697], ["Ga", 0.5, 0.8333, 0.1697], ["Ga", 0.5, 0.3333, 0.1697], ["Ga", 0.6667, 0.6667, 0.1697], ["Ga", 0.8333, 1.0, 0.1697], ["Ga", 0.6667, 0.1667, 0.1697], ["Ga", 0.8333, 0.5, 0.1697], ["Ga", 0.0, 0.8333, 0.1697], ["Ga", 1.0, 0.3333, 0.1697], ["N", 0.0, 0.5, 0.1837], ["N", 0.1667, 0.8333, 0.1837], ["N", 0.0, 0.0, 0.1837], ["N", 0.1667, 0.3333, 0.1837], ["N", 0.3333, 0.6667, 0.1837], ["N", 0.3333, 0.1667, 0.1837], ["N", 0.5, 0.5, 0.1837], ["N", 0.6667, 0.8333, 0.1837], ["N", 0.5, 0.0, 0.1837], ["N", 0.6667, 0.3333, 0.1837], ["N", 0.8333, 0.6667, 0.1837], ["N", 0.8333, 0.1667, 0.1837], ["Ga", 0.0, 0.5, 0.2263], ["Ga", 0.1667, 0.8333, 0.2263], ["Ga", 0.0, 0.0, 0.2263], ["Ga", 0.1667, 0.3333, 0.2263], ["Ga", 0.3333, 0.6667, 0.2263], ["Ga", 0.3333, 0.1667, 0.2263], ["Ga", 0.5, 0.5, 0.2263], ["Ga", 0.6667, 0.8333, 0.2263], ["Ga", 0.5, 0.0, 0.2263], ["Ga", 0.6667, 0.3333, 0.2263], ["Ga", 0.8333, 0.6667, 0.2263], ["Ga", 0.8333, 0.1667, 0.2263], ["N", 0.1667, 0.6667, 0.2402], ["N", 0.3333, 1.0, 0.2402], ["N", 0.1667, 0.1667, 0.2402], ["N", 0.3333, 0.5, 0.2402], ["N", 0.5, 0.8333, 0.2402], ["N", 0.5, 0.3333, 0.2402], ["N", 0.6667, 0.6667, 0.2402], ["N", 0.8333, 1.0, 0.2402], ["N", 0.6667, 0.1667, 0.2402], ["N", 0.8333, 0.5, 0.2402], ["N", 0.0, 0.8333, 0.2402], ["N", 1.0, 0.3333, 0.2402], ["H", 0.3333, 1.0, 0.2625], ["H", 0.1667, 0.1667, 0.2625], ["H", 0.3333, 0.5, 0.2625], ["H", 0.5, 0.8333, 0.2625], ["H", 0.6667, 0.6667, 0.2625], ["H", 0.6667, 0.1667, 0.2625], ["H", 0.8333, 0.5, 0.2625], ["H", 0.0, 0.8333, 0.2625], ["H", 1.0, 0.3333, 0.2625], ["N", 0.018, 0.7353, 0.8271], ["O", 0.0184, 0.9834, 0.75], ["Al", 0.8279, 0.0239, 0.9479], ["O", 0.1697, 0.0376, 0.8025], ["Al", 0.0273, 0.6678, 0.9429], ["Al", 0.3548, 0.3761, 0.7728], ["O", 0.3687, 0.4106, 0.9099], ["O", 0.4856, 0.4845, 0.6511], ["O", 0.0819, 0.6065, 0.7878], ["O", 0.9986, 0.8867, 0.9048], ["Al", 0.4655, 0.3215, 0.6643], ["Al", 0.4931, 0.9393, 0.8197], ["Al", 0.0094, 0.8179, 0.7434], ["O", 0.5284, 0.0121, 0.652], ["O", 0.5168, 0.4701, 0.9613], ["Al", 0.6663, 0.1769, 0.6663], ["O", 0.9305, 0.3017, 0.8082], ["Al", 0.3628, 0.4659, 0.9462], ["Al", 0.8919, 0.2915, 0.8466], ["Al", 0.313, 0.4538, 0.8339], ["N", 0.8452, 0.1185, 0.8653], ["Al", 0.1421, 0.1547, 0.9454], ["O", 0.7727, 0.6107, 0.8649], ["Al", 0.2316, 0.7611, 0.77], ["Al", 0.1802, 0.6599, 0.823], ["Al", 0.1153, 0.563, 0.8864], ["O", 0.4315, 0.4524, 0.8072], ["Al", 0.0012, 0.0389, 0.7144], ["N", 0.3653, 0.6707, 0.6527], ["N", 0.2398, 0.0009, 0.8577], ["N", 0.016, 0.1839, 0.6944], ["O", 0.6989, 0.1914, 0.7046], ["Sc", 0.5746, 0.7745, 0.9292], ["Al", 0.6839, 0.5004, 0.9419], ["O", 0.3988, 0.637, 0.9582], ["O", 0.7351, 0.3763, 0.7513], ["O", 0.2474, 0.6617, 0.86], ["O", 0.904, 0.9138, 0.8552], ["Al", 0.2009, 0.324, 0.8915], ["O", 0.4356, 0.2958, 0.7529], ["O", 0.5318, 0.8042, 0.8316], ["O", 0.6661, 0.0495, 0.8086], ["O", 0.6977, 0.8622, 0.654], ["Al", 0.1798, 0.9052, 0.8225], ["O", 0.2722, 0.6664, 0.744], ["O", 0.9621, 0.461, 0.8645], ["Al", 0.1384, 0.8753, 0.8897], ["Al", 0.1225, 0.519, 0.7266], ["Al", 0.5662, 0.2626, 0.7681], ["O", 0.9343, 0.7327, 0.71], ["Sc", 0.7432, 0.719, 0.6856], ["Sc", 0.5643, 0.498, 0.8827], ["O", 0.498, 0.0933, 0.7523], ["Sc", 0.7727, 0.9478, 0.8303], ["Al", 0.842, 0.3142, 0.7327], ["Al", 0.6783, 0.11, 0.8741], ["O", 0.5418, 0.7869, 0.7701], ["Al", 0.6046, 0.0525, 0.7305], ["N", 0.3056, 0.163, 0.6517], ["Al", 0.4973, 0.4818, 0.7205], ["O", 0.0192, 0.3852, 0.7525], ["O", 0.8382, 0.6671, 0.654], ["N", 0.3052, 0.8421, 0.807], ["Al", 0.4581, 0.7116, 0.7367], ["O", 0.1203, 0.4254, 0.9061], ["O", 0.437, 0.5328, 0.7517], ["O", 0.5131, 0.2268, 0.8049], ["O", 0.5092, 0.0045, 0.8568], ["O", 0.4956, 0.047, 0.9606], ["Al", 0.2572, 0.0021, 0.6727], ["N", 0.8269, 0.1792, 0.6532], ["N", 0.8422, 0.197, 0.9546], ["O", 0.8354, 0.9156, 0.7], ["O", 0.8991, 0.0483, 0.7962], ["O", 0.8943, 0.6634, 0.7629], ["O", 0.7698, 0.1444, 0.7516], ["O", 0.6713, 0.3406, 0.9597], ["N", 0.2103, 0.2942, 0.8532], ["O", 0.3851, 0.0311, 0.6985], ["Al", 0.9204, 0.6039, 0.7974], ["O", 0.4985, 0.3053, 0.8593], ["O", 0.6518, 0.6389, 0.9179], ["Al", 0.3466, 0.5177, 0.6722], ["O", 0.2772, 0.1224, 0.9598], ["O", 0.1907, 0.3494, 0.6509], ["O", 0.1618, 0.8379, 0.6549], ["N", 0.1795, 0.3315, 0.9586], ["O", 0.9844, 0.0293, 0.9627], ["O", 0.2042, 0.4848, 0.698], ["O", 0.7195, 0.264, 0.8521], ["Al", 0.8137, 0.1429, 0.7877], ["Sc", 0.5097, 0.8368, 0.6723], ["Al", 0.8255, 0.5471, 0.7305], ["O", 0.2958, 0.9733, 0.9114], ["Al", 0.4344, 0.7234, 0.864], ["O", 0.5284, 0.8808, 0.717], ["O", 0.0033, 0.5071, 0.65], ["O", 0.7659, 0.4742, 0.8122], ["Al", 0.3186, 0.99, 0.9485], ["N", 0.1723, 0.2784, 0.7809], ["O", 0.0036, 0.039, 0.6485], ["Al", 0.6342, 0.3332, 0.831], ["O", 0.1534, 0.0381, 0.6994], ["O", 0.6712, 0.8972, 0.9654], ["N", 0.7898, 0.9217, 0.9155], ["Sc", 0.3207, 0.0754, 0.7325], ["Sc", 0.0193, 0.3544, 0.6738], ["Sc", 0.9957, 0.6521, 0.674], ["N", 0.9483, 0.4909, 0.7107], ["Al", 0.0923, 0.3889, 0.7874], ["Al", 0.036, 0.3687, 0.9434], ["Al", 0.0658, 0.0903, 0.7831], ["Al", 0.8381, 0.7842, 0.9235], ["Sc", 0.2983, 0.1927, 0.8333], ["O", 0.1753, 0.8272, 0.9607], ["O", 0.6171, 0.3031, 0.6535], ["O", 0.4788, 0.7954, 0.8976], ["Sc", 0.4279, 0.0987, 0.8802], ["O", 0.7464, 0.7545, 0.8147], ["O", 0.393, 0.3447, 0.6971], ["O", 0.6766, 0.5471, 0.715], ["O", 0.0882, 0.158, 0.9085], ["O", 0.4479, 0.5711, 0.8587], ["Al", 0.8658, 0.7498, 0.8403], ["N", 0.0468, 0.6732, 0.9015], ["O", 0.1855, 0.8679, 0.7498], ["Sc", 0.5571, 0.6723, 0.7989], ["O", 0.6162, 0.1419, 0.907], ["N", 0.028, 0.516, 0.9578], ["O", 0.7161, 0.449, 0.9069], ["O", 0.2184, 0.5191, 0.8135], ["Al", 0.9281, 0.0173, 0.8875], ["Al", 0.6665, 0.1895, 0.9434], ["Al", 0.8653, 0.5402, 0.8835], ["O", 0.498, 0.6355, 0.7015], ["Al", 0.8609, 0.0384, 0.6687], ["Al", 0.1535, 0.1807, 0.6685], ["N", 0.8552, 0.6686, 0.9538]]}, "structure_after_r2scan": {"lattice_angstrom": [[9.567, 5.524, 0.0], [-9.567, 5.524, 0.0], [0.0, 0.0, 45.907]], "sites_fractional": [["Ga", 0.0005, 0.5011, 0.61], ["Ga", 0.1661, 0.8328, 0.6127], ["Ga", 0.9991, 0.0035, 0.6092], ["Ga", 0.1706, 0.3365, 0.6096], ["Ga", 0.3351, 0.6665, 0.6137], ["Ga", 0.3261, 0.1635, 0.6108], ["Ga", 0.4979, 0.5032, 0.6102], ["Ga", 0.6689, 0.8376, 0.6121], ["Ga", 0.5021, 0.0009, 0.6111], ["Ga", 0.6602, 0.3325, 0.6115], ["Ga", 0.8318, 0.6672, 0.6127], ["Ga", 0.8325, 0.1696, 0.612], ["N", 0.1687, 0.6696, 0.5978], ["N", 0.3327, 0.9984, 0.5981], ["N", 0.1654, 0.1685, 0.5955], ["N", 0.3337, 0.5024, 0.5961], ["N", 0.5019, 0.8352, 0.5975], ["N", 0.4962, 0.3331, 0.5972], ["N", 0.6679, 0.6699, 0.5982], ["N", 0.8314, 0.0023, 0.5966], ["N", 0.6655, 0.1703, 0.5971], ["N", 0.8292, 0.4993, 0.5982], ["N", 0.9995, 0.8333, 0.5982], ["N", 0.0014, 0.3345, 0.5971], ["Ga", 0.1681, 0.6677, 0.5552], ["Ga", 0.3333, 0.9994, 0.5551], ["Ga", 0.1668, 0.1673, 0.5539], ["Ga", 0.3333, 0.5008, 0.5543], ["Ga", 0.5002, 0.8332, 0.5552], ["Ga", 0.4995, 0.3332, 0.5547], ["Ga", 0.6672, 0.6677, 0.5551], ["Ga", 0.8324, 0.0003, 0.5546], ["Ga", 0.6666, 0.1671, 0.5548], ["Ga", 0.8323, 0.4998, 0.5551], ["Ga", 0.0002, 0.833, 0.5552], ["Ga", 0.0001, 0.333, 0.5547], ["N", 0.0, 0.5, 0.5407], ["N", 0.1667, 0.8333, 0.5407], ["N", 0.0, 0.0, 0.5407], ["N", 0.1667, 0.3333, 0.5407], ["N", 0.3333, 0.6667, 0.5407], ["N", 0.3333, 0.1667, 0.5407], ["N", 0.5, 0.5, 0.5407], ["N", 0.6667, 0.8333, 0.5407], ["N", 0.5, 0.0, 0.5407], ["N", 0.6667, 0.3333, 0.5407], ["N", 0.8333, 0.6667, 0.5407], ["N", 0.8333, 0.1667, 0.5407], ["Ga", 0.0, 0.5, 0.498], ["Ga", 0.1667, 0.8333, 0.498], ["Ga", 0.0, 0.0, 0.498], ["Ga", 0.1667, 0.3333, 0.498], ["Ga", 0.3333, 0.6667, 0.498], ["Ga", 0.3333, 0.1667, 0.498], ["Ga", 0.5, 0.5, 0.498], ["Ga", 0.6667, 0.8333, 0.498], ["Ga", 0.5, 0.0, 0.498], ["Ga", 0.6667, 0.3333, 0.498], ["Ga", 0.8333, 0.6667, 0.498], ["Ga", 0.8333, 0.1667, 0.498], ["N", 0.1667, 0.6667, 0.4841], ["N", 0.3333, 1.0, 0.4841], ["N", 0.1667, 0.1667, 0.4841], ["N", 0.3333, 0.5, 0.4841], ["N", 0.5, 0.8333, 0.4841], ["N", 0.5, 0.3333, 0.4841], ["N", 0.6667, 0.6667, 0.4841], ["N", 0.8333, 1.0, 0.4841], ["N", 0.6667, 0.1667, 0.4841], ["N", 0.8333, 0.5, 0.4841], ["N", 0.0, 0.8333, 0.4841], ["N", 1.0, 0.3333, 0.4841], ["Ga", 0.1667, 0.6667, 0.4415], ["Ga", 0.3333, 1.0, 0.4415], ["Ga", 0.1667, 0.1667, 0.4415], ["Ga", 0.3333, 0.5, 0.4415], ["Ga", 0.5, 0.8333, 0.4415], ["Ga", 0.5, 0.3333, 0.4415], ["Ga", 0.6667, 0.6667, 0.4415], ["Ga", 0.8333, 1.0, 0.4415], ["Ga", 0.6667, 0.1667, 0.4415], ["Ga", 0.8333, 0.5, 0.4415], ["Ga", 0.0, 0.8333, 0.4415], ["Ga", 1.0, 0.3333, 0.4415], ["N", 0.0, 0.5, 0.4275], ["N", 0.1667, 0.8333, 0.4275], ["N", 0.0, 0.0, 0.4275], ["N", 0.1667, 0.3333, 0.4275], ["N", 0.3333, 0.6667, 0.4275], ["N", 0.3333, 0.1667, 0.4275], ["N", 0.5, 0.5, 0.4275], ["N", 0.6667, 0.8333, 0.4275], ["N", 0.5, 0.0, 0.4275], ["N", 0.6667, 0.3333, 0.4275], ["N", 0.8333, 0.6667, 0.4275], ["N", 0.8333, 0.1667, 0.4275], ["Ga", 0.0, 0.5, 0.3849], ["Ga", 0.1667, 0.8333, 0.3849], ["Ga", 0.0, 0.0, 0.3849], ["Ga", 0.1667, 0.3333, 0.3849], ["Ga", 0.3333, 0.6667, 0.3849], ["Ga", 0.3333, 0.1667, 0.3849], ["Ga", 0.5, 0.5, 0.3849], ["Ga", 0.6667, 0.8333, 0.3849], ["Ga", 0.5, 0.0, 0.3849], ["Ga", 0.6667, 0.3333, 0.3849], ["Ga", 0.8333, 0.6667, 0.3849], ["Ga", 0.8333, 0.1667, 0.3849], ["N", 0.1667, 0.6667, 0.3709], ["N", 0.3333, 1.0, 0.3709], ["N", 0.1667, 0.1667, 0.3709], ["N", 0.3333, 0.5, 0.3709], ["N", 0.5, 0.8333, 0.3709], ["N", 0.5, 0.3333, 0.3709], ["N", 0.6667, 0.6667, 0.3709], ["N", 0.8333, 1.0, 0.3709], ["N", 0.6667, 0.1667, 0.3709], ["N", 0.8333, 0.5, 0.3709], ["N", 0.0, 0.8333, 0.3709], ["N", 1.0, 0.3333, 0.3709], ["H", 0.3333, 1.0, 0.3487], ["H", 0.1667, 0.1667, 0.3487], ["H", 0.3333, 0.5, 0.3487], ["H", 0.5, 0.8333, 0.3487], ["H", 0.6667, 0.6667, 0.3487], ["H", 0.6667, 0.1667, 0.3487], ["H", 0.8333, 0.5, 0.3487], ["H", 0.0, 0.8333, 0.3487], ["H", 1.0, 0.3333, 0.3487], ["Ga", 0.003, 0.4992, 0.9977], ["Ga", 0.1659, 0.8257, 0.0018], ["Ga", 0.9971, 0.9993, 0.0028], ["Ga", 0.1676, 0.3311, 0.0003], ["Ga", 0.3393, 0.6583, 0.9965], ["Ga", 0.3286, 0.1629, 0.0007], ["Ga", 0.506, 0.4967, 0.0012], ["Ga", 0.6653, 0.837, 0.0029], ["Ga", 0.5011, 0.0005, 0.0006], ["Ga", 0.6684, 0.3335, 0.0004], ["Ga", 0.8385, 0.6687, 0.996], ["Ga", 0.8371, 0.1733, 0.9982], ["N", 0.1736, 0.6628, 0.0134], ["N", 0.3319, 0.9977, 0.0138], ["N", 0.1662, 0.1648, 0.0151], ["N", 0.3376, 0.4961, 0.014], ["N", 0.4933, 0.8302, 0.0139], ["N", 0.4985, 0.3262, 0.0143], ["N", 0.6715, 0.6687, 0.0128], ["N", 0.8337, 0.005, 0.0152], ["N", 0.6687, 0.1664, 0.0136], ["N", 0.8353, 0.5022, 0.0131], ["N", 0.0003, 0.8319, 0.0135], ["N", 0.0022, 0.3336, 0.014], ["Ga", 0.168, 0.665, 0.0559], ["Ga", 0.3331, 0.9998, 0.0566], ["Ga", 0.1669, 0.1672, 0.0571], ["Ga", 0.3336, 0.5, 0.0563], ["Ga", 0.4974, 0.8321, 0.0564], ["Ga", 0.4998, 0.3321, 0.0568], ["Ga", 0.6684, 0.6668, 0.0561], ["Ga", 0.8336, 0.0019, 0.0571], ["Ga", 0.6677, 0.1669, 0.0563], ["Ga", 0.8344, 0.5011, 0.0557], ["Ga", 0.9991, 0.8321, 0.0564], ["Ga", 0.9999, 0.3335, 0.0562], ["N", 0.0, 0.5, 0.0705], ["N", 0.1667, 0.8333, 0.0705], ["N", 0.0, 0.0, 0.0705], ["N", 0.1667, 0.3333, 0.0705], ["N", 0.3333, 0.6667, 0.0705], ["N", 0.3333, 0.1667, 0.0705], ["N", 0.5, 0.5, 0.0705], ["N", 0.6667, 0.8333, 0.0705], ["N", 0.5, 0.0, 0.0705], ["N", 0.6667, 0.3333, 0.0705], ["N", 0.8333, 0.6667, 0.0705], ["N", 0.8333, 0.1667, 0.0705], ["Ga", 0.0, 0.5, 0.1131], ["Ga", 0.1667, 0.8333, 0.1131], ["Ga", 0.0, 0.0, 0.1131], ["Ga", 0.1667, 0.3333, 0.1131], ["Ga", 0.3333, 0.6667, 0.1131], ["Ga", 0.3333, 0.1667, 0.1131], ["Ga", 0.5, 0.5, 0.1131], ["Ga", 0.6667, 0.8333, 0.1131], ["Ga", 0.5, 0.0, 0.1131], ["Ga", 0.6667, 0.3333, 0.1131], ["Ga", 0.8333, 0.6667, 0.1131], ["Ga", 0.8333, 0.1667, 0.1131], ["N", 0.1667, 0.6667, 0.1271], ["N", 0.3333, 1.0, 0.1271], ["N", 0.1667, 0.1667, 0.1271], ["N", 0.3333, 0.5, 0.1271], ["N", 0.5, 0.8333, 0.1271], ["N", 0.5, 0.3333, 0.1271], ["N", 0.6667, 0.6667, 0.1271], ["N", 0.8333, 1.0, 0.1271], ["N", 0.6667, 0.1667, 0.1271], ["N", 0.8333, 0.5, 0.1271], ["N", 0.0, 0.8333, 0.1271], ["N", 1.0, 0.3333, 0.1271], ["Ga", 0.1667, 0.6667, 0.1697], ["Ga", 0.3333, 1.0, 0.1697], ["Ga", 0.1667, 0.1667, 0.1697], ["Ga", 0.3333, 0.5, 0.1697], ["Ga", 0.5, 0.8333, 0.1697], ["Ga", 0.5, 0.3333, 0.1697], ["Ga", 0.6667, 0.6667, 0.1697], ["Ga", 0.8333, 1.0, 0.1697], ["Ga", 0.6667, 0.1667, 0.1697], ["Ga", 0.8333, 0.5, 0.1697], ["Ga", 0.0, 0.8333, 0.1697], ["Ga", 1.0, 0.3333, 0.1697], ["N", 0.0, 0.5, 0.1837], ["N", 0.1667, 0.8333, 0.1837], ["N", 0.0, 0.0, 0.1837], ["N", 0.1667, 0.3333, 0.1837], ["N", 0.3333, 0.6667, 0.1837], ["N", 0.3333, 0.1667, 0.1837], ["N", 0.5, 0.5, 0.1837], ["N", 0.6667, 0.8333, 0.1837], ["N", 0.5, 0.0, 0.1837], ["N", 0.6667, 0.3333, 0.1837], ["N", 0.8333, 0.6667, 0.1837], ["N", 0.8333, 0.1667, 0.1837], ["Ga", 0.0, 0.5, 0.2263], ["Ga", 0.1667, 0.8333, 0.2263], ["Ga", 0.0, 0.0, 0.2263], ["Ga", 0.1667, 0.3333, 0.2263], ["Ga", 0.3333, 0.6667, 0.2263], ["Ga", 0.3333, 0.1667, 0.2263], ["Ga", 0.5, 0.5, 0.2263], ["Ga", 0.6667, 0.8333, 0.2263], ["Ga", 0.5, 0.0, 0.2263], ["Ga", 0.6667, 0.3333, 0.2263], ["Ga", 0.8333, 0.6667, 0.2263], ["Ga", 0.8333, 0.1667, 0.2263], ["N", 0.1667, 0.6667, 0.2402], ["N", 0.3333, 1.0, 0.2402], ["N", 0.1667, 0.1667, 0.2402], ["N", 0.3333, 0.5, 0.2402], ["N", 0.5, 0.8333, 0.2402], ["N", 0.5, 0.3333, 0.2402], ["N", 0.6667, 0.6667, 0.2402], ["N", 0.8333, 1.0, 0.2402], ["N", 0.6667, 0.1667, 0.2402], ["N", 0.8333, 0.5, 0.2402], ["N", 0.0, 0.8333, 0.2402], ["N", 1.0, 0.3333, 0.2402], ["H", 0.3333, 1.0, 0.2625], ["H", 0.1667, 0.1667, 0.2625], ["H", 0.3333, 0.5, 0.2625], ["H", 0.5, 0.8333, 0.2625], ["H", 0.6667, 0.6667, 0.2625], ["H", 0.6667, 0.1667, 0.2625], ["H", 0.8333, 0.5, 0.2625], ["H", 0.0, 0.8333, 0.2625], ["H", 1.0, 0.3333, 0.2625], ["N", 0.0091, 0.7221, 0.8268], ["O", 0.0118, 0.9723, 0.7497], ["Al", 0.8237, 0.0156, 0.9476], ["O", 0.1622, 0.0236, 0.8023], ["Al", 0.0241, 0.6603, 0.9426], ["Al", 0.3487, 0.3667, 0.7726], ["O", 0.3631, 0.4, 0.91], ["O", 0.4905, 0.4841, 0.6504], ["O", 0.0753, 0.5951, 0.7875], ["O", 0.9924, 0.8768, 0.9043], ["Al", 0.4637, 0.3205, 0.6641], ["Al", 0.4848, 0.924, 0.8199], ["Al", 0.0001, 0.8062, 0.7437], ["O", 0.5264, 0.0064, 0.6519], ["O", 0.5137, 0.4649, 0.9611], ["Al", 0.6631, 0.1709, 0.6664], ["O", 0.9233, 0.288, 0.8081], ["Al", 0.3583, 0.4584, 0.9459], ["Al", 0.8841, 0.2795, 0.8464], ["Al", 0.3073, 0.4417, 0.8338], ["N", 0.8397, 0.1078, 0.8651], ["Al", 0.1375, 0.147, 0.9453], ["O", 0.764, 0.5963, 0.8642], ["Al", 0.2245, 0.7499, 0.77], ["Al", 0.1731, 0.6461, 0.8226], ["Al", 0.1082, 0.5519, 0.8862], ["O", 0.4248, 0.4414, 0.807], ["Al", 0.9961, 0.0329, 0.7146], ["N", 0.3661, 0.6633, 0.653], ["N", 0.2343, 0.9879, 0.8573], ["N", 0.0099, 0.1778, 0.6944], ["O", 0.6939, 0.1823, 0.7045], ["Sc", 0.5709, 0.766, 0.929], ["Al", 0.6797, 0.4928, 0.9417], ["O", 0.394, 0.6293, 0.958], ["O", 0.7291, 0.3666, 0.7505], ["O", 0.24, 0.648, 0.8596], ["O", 0.8962, 0.9013, 0.8551], ["Al", 0.1957, 0.3135, 0.8912], ["O", 0.4349, 0.2958, 0.7506], ["O", 0.5224, 0.7885, 0.8314], ["O", 0.6572, 0.0351, 0.8085], ["O", 0.6966, 0.8591, 0.6534], ["Al", 0.1718, 0.8911, 0.8224], ["O", 0.2686, 0.6587, 0.744], ["O", 0.9539, 0.4485, 0.8647], ["Al", 0.1325, 0.8654, 0.8896], ["Al", 0.1183, 0.5103, 0.7269], ["Al", 0.5608, 0.2577, 0.7675], ["O", 0.9268, 0.7231, 0.7099], ["Sc", 0.7371, 0.7108, 0.6857], ["Sc", 0.5571, 0.4847, 0.8825], ["O", 0.4921, 0.0867, 0.7523], ["Sc", 0.7646, 0.934, 0.83], ["Al", 0.8386, 0.3052, 0.7328], ["Al", 0.6721, 0.098, 0.8739], ["O", 0.5418, 0.7818, 0.7698], ["Al", 0.6, 0.0459, 0.7309], ["N", 0.3041, 0.1604, 0.6518], ["Al", 0.4914, 0.4713, 0.7215], ["O", 0.0148, 0.3747, 0.7523], ["O", 0.8359, 0.6631, 0.6537], ["N", 0.2979, 0.8292, 0.8068], ["Al", 0.4556, 0.7068, 0.7367], ["O", 0.1148, 0.4149, 0.9058], ["O", 0.432, 0.5266, 0.7523], ["O", 0.501, 0.2205, 0.804], ["O", 0.5029, 0.9912, 0.8568], ["O", 0.4909, 0.0396, 0.9603], ["Al", 0.2532, 0.9985, 0.6727], ["N", 0.8242, 0.1751, 0.653], ["N", 0.8387, 0.1899, 0.9542], ["O", 0.8322, 0.9084, 0.6996], ["O", 0.8915, 0.0351, 0.7959], ["O", 0.8864, 0.6511, 0.7627], ["O", 0.7636, 0.1356, 0.7518], ["O", 0.6663, 0.3326, 0.9595], ["N", 0.2069, 0.2815, 0.8531], ["O", 0.3776, 0.0219, 0.6988], ["Al", 0.913, 0.5902, 0.7972], ["O", 0.4928, 0.2927, 0.8591], ["O", 0.6481, 0.6302, 0.9175], ["Al", 0.346, 0.5089, 0.6734], ["O", 0.2736, 0.1162, 0.9597], ["O", 0.1877, 0.3449, 0.6509], ["O", 0.1572, 0.8347, 0.6546], ["N", 0.1754, 0.3242, 0.9585], ["O", 0.9802, 0.0222, 0.9626], ["O", 0.201, 0.4788, 0.6982], ["O", 0.7108, 0.2494, 0.8512], ["Al", 0.8051, 0.1291, 0.7879], ["Sc", 0.5083, 0.8308, 0.6726], ["Al", 0.8193, 0.5363, 0.7301], ["O", 0.289, 0.9657, 0.9114], ["Al", 0.4264, 0.7088, 0.864], ["O", 0.5232, 0.8753, 0.7172], ["O", 0.0021, 0.5047, 0.6498], ["O", 0.758, 0.4574, 0.811], ["Al", 0.3139, 0.9832, 0.9483], ["N", 0.1663, 0.2648, 0.7802], ["O", 0.0026, 0.0384, 0.6483], ["Al", 0.6261, 0.32, 0.8305], ["O", 0.151, 0.0369, 0.6993], ["O", 0.6682, 0.8895, 0.9652], ["N", 0.784, 0.9124, 0.9152], ["Sc", 0.312, 0.0599, 0.7332], ["Sc", 0.0167, 0.3513, 0.6741], ["Sc", 0.9923, 0.6474, 0.6741], ["N", 0.9448, 0.4822, 0.7106], ["Al", 0.0852, 0.3738, 0.7874], ["Al", 0.0314, 0.3603, 0.9432], ["Al", 0.0585, 0.0773, 0.7831], ["Al", 0.8335, 0.7759, 0.9232], ["Sc", 0.2927, 0.1802, 0.8327], ["O", 0.1717, 0.8204, 0.9606], ["O", 0.6136, 0.2979, 0.6536], ["O", 0.4698, 0.7799, 0.8976], ["Sc", 0.4217, 0.0872, 0.8799], ["O", 0.7384, 0.7421, 0.8146], ["O", 0.3815, 0.3525, 0.695], ["O", 0.6693, 0.5336, 0.7142], ["O", 0.0837, 0.1482, 0.9084], ["O", 0.4411, 0.5575, 0.859], ["Al", 0.8581, 0.7376, 0.8401], ["N", 0.0408, 0.6632, 0.9012], ["O", 0.1761, 0.8545, 0.7495], ["Sc", 0.5497, 0.6605, 0.7978], ["O", 0.6114, 0.1316, 0.9068], ["N", 0.0255, 0.509, 0.9575], ["O", 0.7112, 0.4384, 0.907], ["O", 0.2109, 0.5048, 0.8133], ["Al", 0.9216, 0.0079, 0.8869], ["Al", 0.662, 0.1817, 0.9431], ["Al", 0.8587, 0.5295, 0.8833], ["O", 0.4996, 0.634, 0.7023], ["Al", 0.8587, 0.0343, 0.6687], ["Al", 0.1513, 0.1777, 0.6692], ["N", 0.8516, 0.6613, 0.9536]]}, "definitions": "The barrier for holes is the channel's valence edge less the insulator's, and that for electrons is the insulator's conduction edge less the channel's. By our own rule, the glass's valence edge passes over one filled level for every 20 anions, which in oxides usually puts it 0.2 to 0.7 eV under the highest, and with nitrogen can put it further. Its conduction edge passes over up to as many empty levels that are spread over fewer than ten atoms.", "run_times": ["r²SCAN and HSE06 on the channel's crystal (4 atoms): 11 s on 16 vCPUs (Intel Xeon).", "melt, quench and vibrations of the glass with PET-MAD, 6 runs (130 atoms): 1,307 to 3,997 s each on 4 vCPUs (AMD EPYC, Intel Xeon).", "r²SCAN relaxation of the glass in the DFT code, 6 runs (130 atoms): 165 to 505 s each on 16 vCPUs (Intel Xeon).", "levels of the glass in the DFT code, once with HSE06 and twice with dielectric-dependent PBE0, 6 runs (130 atoms): 205 to 364 s each on 16 vCPUs (AMD EPYC, Intel Xeon).", "melt and quench of the insulator on the channel with PET-MAD, 10 runs (306 atoms): 1,041 to 4,025 s each on 16 vCPUs (AMD EPYC, Intel Xeon).", "r²SCAN relaxation of the stack in the DFT code, 10 runs (396 atoms): 287 to 646 s each on 16 vCPUs (AMD EPYC, Intel Xeon)."]}